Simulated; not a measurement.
{"material": "Al(111) on MoN(10−11) (δ-MoN structure)", "family": "metal films on ceramics with which they would react", "design": {"metal": "Al(111)", "substrate": "MoN(10-11)"}, "interface": "Al(111) on MoN(10−11) (δ-MoN structure)", "metal_structure": "fcc", "model": "A clean film on a clean face, at 0 K. It is strained to a common cell with at least six of its atoms to a layer, and never to a smaller one or a multiple of that, even where the two lattices match, so it usually meets the face at many different sites. The work of adhesion is the work to part them, or twice the metal's surface energy if that is less. The contact angle follows from it by the Young–Dupré equation.", "method": "r²SCAN+rVV10 with PAW at 450 eV, in the DFT code. The learned potential PET-MAD searched for the face's reconstruction and the film's placing, and DFT relaxed the lowest that it found, with the ceramic's lower half held and the film's outer layers rigid. There is no dipole correction. Each material's crystal and surface energy, and an insulator's band edges, were calculated once beforehand, and aren't among this design's timed runs.", "check_against_measurements": {"summary": "This method failed its check. On 45 pairs that would react, changes in the work of adhesion were 1.3 J/m² from those of liquid drops, mostly read at second hand, where 0.45 was allowed and predicting none gives 0.94. Under half of the large changes had the right sign. The drops' works were divided by 0.78, for temperature. A real drop lies on the products of its reaction, while this film lies on the unreacted crystal. The angle was not scored, and the height and any barrier are unchecked.", "properties": {}}, "caution": "Some of these results are doubtful; see the notes after them.", "work_of_adhesion_J_per_m2": 2.06, "work_to_part_J_per_m2": 3.14, "work_to_part_before_sides_relax_J_per_m2": 3.6, "work_to_part_by_PET_MAD_J_per_m2": 2.59, "given_back_as_sides_relax_J_per_m2": {"film": 0.31, "ceramic": 0.15}, "contact_angle_degrees": 0, "metal_surface_energy_J_per_m2": 1.03, "ceramic_surface_energy_mean_of_both_faces_J_per_m2": 2.66, "first_layer_above_highest_ceramic_atom_angstrom": 1.79, "first_layer_to_nearest_ceramic_atom": {"Al–N": {"least_angstrom": 1.87, "mean_angstrom": 2.38, "film_atoms": 12, "film_atoms_near_the_least": 8, "near_means_within_angstrom": 0.35}, "Al–Mo": {"least_angstrom": 2.69, "mean_angstrom": 2.78, "film_atoms": 12, "film_atoms_near_the_least": 12, "near_means_within_angstrom": 0.35}}, "in_the_top_angstrom_of_a_cell_of_the_bare_face": "4 N and 4 Mo", "area_angstrom2": 85.9, "film_principal_strains": [0.0235, 0.0145], "angle_as_laid_between_film_shortest_in_plane_bond_and_face_shortest_repeat_degrees": 0.0, "k_mesh": [5, 2, 1], "crystals": ["MoN is indexed in P63mc, with a = 5.723 Å, c = 5.630 Å, as DFT relaxed it. It started from the Crystallography Open Database's entry 1532798, which PET-MAD relaxed first."], "structure_relaxed_by_PET_MAD": {"cell_angstrom": [[-2.04, 5.347, 0.0], [-14.016, -5.347, 0.0], [0.0, 0.0, 29.682]], "elements": ["N", "N", "N", "N", "Mo", "Mo", "Mo", "Mo", "Mo", "Mo", "Mo", "Mo", "N", "N", "N", "N", "N", "N", "N", "N", "Mo", "Mo", "Mo", "Mo", "Mo", "Mo", "Mo", "Mo", "N", "N", "N", "N", "N", "N", "N", "N", "Mo", "Mo", "Mo", "Mo", "Mo", "Mo", "Mo", "Mo", "N", "N", "N", "N", "N", "N", "N", "N", "Mo", "Mo", "Mo", "Mo", "Mo", "Mo", "Mo", "Mo", "N", "N", "N", "N", "N", "N", "N", "N", "Mo", "Mo", "Mo", "Mo", "Mo", "Mo", "Mo", "Mo", "N", "N", "N", "N", "N", "N", "N", "N", "Mo", "Mo", "Mo", "Mo", "Mo", "Mo", "Mo", "Mo", "N", "N", "N", "N", "Al", "Al", "Al", "Al", "Al", "Al", "Al", "Al", "Al", "Al", "Al", "Al", "Al", "Al", "Al", "Al", "Al", "Al", "Al", "Al", "Al", "Al", "Al", "Al", "Al", "Al", "Al", "Al", "Al", "Al", "Al", "Al", "Al", "Al", "Al", "Al", "Al", "Al", "Al", "Al", "Al", "Al", "Al", "Al", "Al", "Al", "Al", "Al"], "positions_angstrom": [[-5.031, 4.206, 5.5], [-11.019, -1.142, 5.5], [-4.025, 1.526, 5.52], [-12.053, 1.526, 5.52], [-1.941, 2.321, 5.948], [-9.969, 2.321, 5.948], [-4.831, -0.323, 5.96], [-12.859, -0.323, 5.96], [-5.856, 2.369, 5.959], [-11.844, -2.978, 5.959], [-2.977, 4.99, 5.964], [-8.965, -0.358, 5.964], [-6.966, 0.403, 6.04], [-14.994, 0.403, 6.04], [-5.957, -2.271, 6.036], [-13.986, -2.271, 6.036], [-1.997, 0.79, 7.403], [-10.025, 0.79, 7.403], [-3.0, 3.429, 7.4], [-8.989, -1.918, 7.4], [-5.073, 4.184, 7.582], [-11.061, -1.164, 7.582], [-7.022, -1.127, 7.509], [-15.05, -1.127, 7.509], [-8.029, 1.51, 7.502], [-14.017, -3.837, 7.502], [-4.049, 1.525, 7.6], [-10.037, -3.823, 7.6], [-6.006, 2.297, 8.037], [-11.995, -3.05, 8.037], [-4.983, -0.368, 8.037], [-13.012, -0.368, 8.037], [-8.805, 2.761, 9.15], [-14.794, -2.587, 9.15], [-7.881, 0.061, 9.165], [-13.87, -5.287, 9.165], [-5.819, 0.828, 9.644], [-13.848, 0.828, 9.644], [-2.784, 3.406, 9.602], [-8.772, -1.941, 9.602], [-1.848, 0.952, 9.602], [-9.876, 0.952, 9.602], [-4.758, -1.815, 9.653], [-12.786, -1.815, 9.653], [-2.736, -1.044, 9.768], [-10.764, -1.044, 9.768], [-3.882, 1.582, 9.885], [-9.87, -3.766, 9.885], [-5.914, -0.729, 11.146], [-13.941, -0.732, 11.146], [-6.903, 1.968, 11.131], [-12.89, -3.383, 11.131], [-8.947, 2.667, 11.32], [-14.934, -2.684, 11.321], [-4.936, 2.784, 11.311], [-10.924, -2.567, 11.31], [-3.882, -0.016, 11.31], [-11.909, -0.019, 11.31], [-7.973, 0.086, 11.302], [-13.96, -5.268, 11.302], [-1.921, 0.801, 11.796], [-9.95, 0.803, 11.796], [-2.897, 3.49, 11.765], [-8.886, -1.855, 11.764], [-4.712, 1.274, 12.894], [-10.696, -4.084, 12.893], [-5.783, 3.922, 12.952], [-11.766, -1.436, 12.951], [-3.736, 4.649, 13.422], [-9.725, -0.699, 13.421], [-6.702, 1.986, 13.338], [-12.683, -3.38, 13.339], [-5.723, -0.578, 13.342], [-13.744, -0.599, 13.341], [-2.732, 2.07, 13.424], [-8.721, -3.276, 13.423], [-8.751, 2.799, 13.532], [-14.733, -2.568, 13.532], [-7.771, 0.111, 13.542], [-13.751, -5.255, 13.543], [-3.826, 3.14, 14.904], [-9.813, -2.213, 14.903], [-2.768, 0.483, 14.855], [-10.795, 0.478, 14.856], [-4.858, 1.181, 15.096], [-12.872, 1.136, 15.096], [-0.781, 1.231, 15.088], [-8.818, 1.253, 15.087], [-1.807, 3.891, 15.097], [-7.804, -1.435, 15.096], [-5.93, 3.951, 15.107], [-11.898, -1.442, 15.105], [-5.82, -0.664, 15.398], [-13.834, -0.7, 15.397], [-6.789, 2.024, 15.375], [-12.764, -3.358, 15.376], [-8.287, -0.03, 17.396], [-9.302, 2.64, 17.398], [-10.905, 0.445, 16.918], [-13.452, -0.617, 17.29], [-11.933, 3.124, 16.927], [-14.471, 2.055, 17.26], [-16.271, -0.132, 17.396], [-17.915, -2.241, 16.928], [-17.294, 2.535, 17.398], [-18.927, 0.426, 16.918], [-6.502, 2.207, 17.26], [-7.523, 4.884, 17.29], [-7.17, 1.001, 19.628], [-8.193, 3.672, 19.636], [-10.091, 1.441, 19.601], [-11.932, -0.568, 19.584], [-11.114, 4.115, 19.602], [-12.952, 2.104, 19.562], [-14.76, -0.166, 19.636], [-16.644, -2.442, 19.604], [-15.772, 2.509, 19.629], [-17.662, 0.233, 19.601], [-19.354, -2.164, 19.565], [-20.373, 0.511, 19.582], [-5.672, 1.675, 21.879], [-6.692, 4.349, 21.879], [-8.518, 2.12, 21.879], [-10.344, -0.108, 21.879], [-9.538, 4.794, 21.879], [-11.364, 2.566, 21.879], [-13.19, 0.338, 21.879], [-15.016, -1.89, 21.879], [-14.21, 3.012, 21.879], [-16.036, 0.784, 21.879], [-17.862, -1.444, 21.879], [-18.882, 1.229, 21.879], [-8.787, 0.486, 24.182], [-9.807, 3.16, 24.182], [-11.633, 0.932, 24.182], [-13.459, -1.296, 24.182], [-12.653, 3.606, 24.182], [-14.479, 1.378, 24.182], [-16.305, -0.85, 24.182], [-18.131, -3.078, 24.182], [-17.325, 1.823, 24.182], [-19.151, -0.405, 24.182], [-6.961, 2.715, 24.182], [-7.981, 5.388, 24.182]]}, "structure_relaxed_by_DFT": {"cell_angstrom": [[-2.04, 5.347, 0.0], [-14.016, -5.347, 0.0], [0.0, 0.0, 29.682]], "elements": ["N", "N", "N", "N", "Mo", "Mo", "Mo", "Mo", "Mo", "Mo", "Mo", "Mo", "N", "N", "N", "N", "N", "N", "N", "N", "Mo", "Mo", "Mo", "Mo", "Mo", "Mo", "Mo", "Mo", "N", "N", "N", "N", "N", "N", "N", "N", "Mo", "Mo", "Mo", "Mo", "Mo", "Mo", "Mo", "Mo", "N", "N", "N", "N", "N", "N", "N", "N", "Mo", "Mo", "Mo", "Mo", "Mo", "Mo", "Mo", "Mo", "N", "N", "N", "N", "N", "N", "N", "N", "Mo", "Mo", "Mo", "Mo", "Mo", "Mo", "Mo", "Mo", "N", "N", "N", "N", "N", "N", "N", "N", "Mo", "Mo", "Mo", "Mo", "Mo", "Mo", "Mo", "Mo", "N", "N", "N", "N", "Al", "Al", "Al", "Al", "Al", "Al", "Al", "Al", "Al", "Al", "Al", "Al", "Al", "Al", "Al", "Al", "Al", "Al", "Al", "Al", "Al", "Al", "Al", "Al", "Al", "Al", "Al", "Al", "Al", "Al", "Al", "Al", "Al", "Al", "Al", "Al", "Al", "Al", "Al", "Al", "Al", "Al", "Al", "Al", "Al", "Al", "Al", "Al"], "positions_angstrom": [[-5.031, 4.206, 5.5], [-11.019, -1.142, 5.5], [-4.025, 1.526, 5.52], [-12.053, 1.526, 5.52], [-1.941, 2.321, 5.948], [-9.969, 2.321, 5.948], [-4.831, -0.323, 5.96], [-12.859, -0.323, 5.96], [-5.856, 2.369, 5.959], [-11.844, -2.978, 5.959], [-2.977, 4.99, 5.964], [-8.965, -0.358, 5.964], [-6.966, 0.403, 6.04], [-14.994, 0.403, 6.04], [-5.957, -2.271, 6.036], [-13.986, -2.271, 6.036], [-1.997, 0.79, 7.403], [-10.025, 0.79, 7.403], [-3.0, 3.429, 7.4], [-8.989, -1.918, 7.4], [-5.073, 4.184, 7.582], [-11.061, -1.164, 7.582], [-7.022, -1.127, 7.509], [-15.05, -1.127, 7.509], [-8.029, 1.51, 7.502], [-14.017, -3.837, 7.502], [-4.049, 1.525, 7.6], [-10.037, -3.823, 7.6], [-6.006, 2.297, 8.037], [-11.995, -3.05, 8.037], [-4.983, -0.368, 8.037], [-13.012, -0.368, 8.037], [-8.805, 2.761, 9.15], [-14.794, -2.587, 9.15], [-7.881, 0.061, 9.165], [-13.87, -5.287, 9.165], [-5.819, 0.828, 9.644], [-13.848, 0.828, 9.644], [-2.784, 3.406, 9.602], [-8.772, -1.941, 9.602], [-1.848, 0.952, 9.602], [-9.876, 0.952, 9.602], [-4.758, -1.815, 9.653], [-12.786, -1.815, 9.653], [-2.736, -1.044, 9.768], [-10.764, -1.044, 9.768], [-3.882, 1.582, 9.885], [-9.87, -3.766, 9.885], [-5.912, -0.735, 11.126], [-13.938, -0.739, 11.125], [-6.888, 1.977, 11.126], [-12.874, -3.375, 11.128], [-8.915, 2.646, 11.321], [-14.902, -2.706, 11.322], [-4.931, 2.796, 11.322], [-10.917, -2.554, 11.322], [-3.871, -0.023, 11.314], [-11.899, -0.025, 11.315], [-7.952, 0.102, 11.31], [-13.938, -5.254, 11.309], [-1.901, 0.796, 11.785], [-9.933, 0.802, 11.784], [-2.869, 3.488, 11.755], [-8.858, -1.853, 11.756], [-4.704, 1.272, 12.867], [-10.689, -4.088, 12.868], [-5.777, 3.924, 12.936], [-11.76, -1.434, 12.936], [-3.71, 4.647, 13.4], [-9.701, -0.698, 13.397], [-6.698, 1.969, 13.326], [-12.676, -3.403, 13.329], [-5.727, -0.571, 13.329], [-13.746, -0.596, 13.327], [-2.713, 2.061, 13.408], [-8.7, -3.284, 13.409], [-8.734, 2.802, 13.524], [-14.713, -2.575, 13.524], [-7.757, 0.114, 13.519], [-13.733, -5.262, 13.518], [-3.802, 3.132, 14.916], [-9.79, -2.217, 14.912], [-2.732, 0.476, 14.886], [-10.76, 0.478, 14.891], [-4.845, 1.173, 15.026], [-12.858, 1.127, 15.03], [-0.764, 1.22, 15.038], [-8.805, 1.255, 15.038], [-1.781, 3.881, 15.041], [-7.783, -1.432, 15.042], [-5.903, 3.946, 15.046], [-11.873, -1.443, 15.043], [-5.81, -0.662, 15.374], [-13.824, -0.704, 15.373], [-6.753, 2.014, 15.354], [-12.726, -3.37, 15.357], [-8.3, -0.026, 17.348], [-9.324, 2.639, 17.351], [-10.935, 0.444, 16.925], [-13.469, -0.65, 17.229], [-11.958, 3.136, 16.927], [-14.492, 2.028, 17.211], [-16.278, -0.172, 17.349], [-17.922, -2.285, 16.928], [-17.302, 2.494, 17.353], [-18.938, 0.378, 16.923], [-6.53, 2.199, 17.208], [-7.539, 4.865, 17.23], [-7.157, 0.981, 19.567], [-8.178, 3.652, 19.575], [-10.108, 1.468, 19.573], [-11.921, -0.624, 19.534], [-11.122, 4.14, 19.574], [-12.943, 2.05, 19.518], [-14.758, -0.137, 19.57], [-16.63, -2.461, 19.574], [-15.773, 2.536, 19.569], [-17.65, 0.209, 19.572], [-19.382, -2.121, 19.519], [-20.399, 0.555, 19.53], [-5.644, 1.682, 21.844], [-6.664, 4.355, 21.844], [-8.49, 2.127, 21.844], [-10.316, -0.101, 21.844], [-9.51, 4.801, 21.844], [-11.336, 2.573, 21.844], [-13.163, 0.345, 21.844], [-14.989, -1.883, 21.844], [-14.183, 3.018, 21.844], [-16.009, 0.79, 21.844], [-17.835, -1.438, 21.844], [-18.855, 1.236, 21.844], [-8.759, 0.493, 24.147], [-9.779, 3.167, 24.147], [-11.605, 0.939, 24.147], [-13.431, -1.289, 24.147], [-12.625, 3.613, 24.147], [-14.451, 1.384, 24.147], [-16.277, -0.844, 24.147], [-18.103, -3.072, 24.147], [-17.297, 1.83, 24.147], [-19.123, -0.398, 24.147], [-6.933, 2.721, 24.147], [-7.953, 5.395, 24.147]]}, "work_of_adhesion_is_capped": "The calculated work to part is larger than the metal's own work of cohesion, so the work of adhesion is the latter. The work to part is the interface's, and a margin of under about 0.1 J/m² doesn't settle which would break first.", "notes_on_the_results": {"warnings": ["The first layer's atoms have moved sideways against one another by 0.7 Å in rms, so that layer has turned or rearranged under the rest of the film, and the results are for that structure. In PET-MAD this placing takes 2.59 J/m² to part, against a median of 2.40 for all 16.", "By PET-MAD's energies of known phases, these two would react, by 0.77 eV an atom. This is their contact before any new phase has grown."]}, "run_times": ["search of a film's placings with PET-MAD (144 atoms): 102 s on 16 vCPUs (AMD EPYC).", "r²SCAN+rVV10 relaxation of a slab, 5 runs (48 to 144 atoms): 34 to 847 s each on 16 vCPUs (Intel Xeon)."]}